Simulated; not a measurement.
{"formula": "C11H18INO", "space_group": "P-1", "property": "Bader charges", "method": {"name": "r²SCAN+rVV10, with Bader's analysis of the density", "program": "our DFT code", "known_error": "In our tests on over 100 crystals, our DFT code's and VASP's mean charges of an element differed by 0.01 e in the median, and by about 0.3 e at most, in perchlorates, where our DFT code's match a calculation with all the electrons."}, "notes": ["Sites are numbered by element in the order of the structure's list, and are given only where an element's atoms differ by 0.05 e or more.", "A Bader charge is not an oxidation state: in a salt it's usually smaller, and in an alloy it also counts how the atoms share the space.", "Our own script averages the atoms' charges, and gives any maximum of the density on a bond between two like atoms of a non-metal or metalloid to those atoms.", "The values leave out spin–orbit coupling.", "The remaining notes are on the crystal's structure and ground state.", "In a crystal of molecules, the gap in r²SCAN+rVV10 was typically 35 to 45% narrower than by G₀W₀ in our tests.", "With spin–orbit coupling a gap in r²SCAN+rVV10 is usually too narrow, so it needn't be nearer the real one than the gap without."], "values": {"mean_charges_e": {"C": 0.09, "H": 0.11, "O": -1.17, "N": -1.06, "I": -0.71}, "charges_of_unlike_sites_e": {"C1": -0.05, "C2": -0.03, "C3": -0.04, "C4": 0.22, "C5": -0.05, "C6": 0.24, "C7": 0.26, "C8": -0.05, "C9": 0.56, "C10": -0.05, "C11": -0.04, "H1": 0.05, "H2": 0.07, "H3": 0.06, "H4": 0.07, "H5": 0.07, "H6": 0.05, "H7": 0.08, "H8": 0.03, "H9": 0.08, "H10": 0.08, "H11": 0.08, "H12": 0.03, "H13": 0.06, "H14": 0.04, "H15": 0.45, "H16": 0.06, "H17": 0.05, "H18": 0.58}, "mean_basin_volumes_Å3": {"C": 9.7, "H": 5.9, "O": 16.6, "N": 8.6, "I": 52.5}}, "structure": {"cell": {"a": 7.537, "b": 7.66, "c": 10.82, "alpha": 82.93, "beta": 83.61, "gamma": 70.5}, "sites": [["C", "2i", 0.0175, 0.3778, 0.203], ["C", "2i", 0.0534, 0.6944, 0.8847], ["C", "2i", 0.068, 0.2092, 0.0217], ["C", "2i", 0.1805, 0.9458, 0.3405], ["C", "2i", 0.2102, 0.3517, 0.1994], ["C", "2i", 0.2139, 0.6769, 0.4915], ["C", "2i", 0.2412, 0.6415, 0.2594], ["C", "2i", 0.2602, 0.1835, 0.0172], ["C", "2i", 0.2819, 0.4332, 0.2965], ["C", "2i", 0.3314, 0.2531, 0.1064], ["C", "2i", 0.3599, 0.6772, 0.1424], ["H", "2i", 0.0147, 0.1534, 0.952], ["H", "2i", 0.0289, 0.9713, 0.3451], ["H", "2i", 0.0784, 0.5426, 0.7261], ["H", "2i", 0.0648, 0.6911, 0.4933], ["H", "2i", 0.09, 0.7025, 0.2474], ["H", "2i", 0.2033, 0.6755, 0.8786], ["H", "2i", 0.2182, 0.0127, 0.4121], ["H", "2i", 0.2023, 0.4136, 0.3856], ["H", "2i", 0.2306, 0.9942, 0.2492], ["H", "2i", 0.2349, 0.7657, 0.5557], ["H", "2i", 0.2983, 0.5334, 0.5158], ["H", "2i", 0.3173, 0.8236, 0.1072], ["H", "2i", 0.3536, 0.1106, 0.9429], ["H", "2i", 0.3429, 0.5987, 0.0697], ["H", "2i", 0.4183, 0.722, 0.3605], ["H", "2i", 0.4815, 0.2305, 0.105], ["H", "2i", 0.509, 0.6311, 0.1599], ["H", "2i", 0.492, 0.7785, 0.6653], ["O", "2i", 0.4777, 0.3545, 0.31], ["N", "2i", 0.2748, 0.741, 0.3635], ["I", "2i", 0.3102, 0.1455, 0.6461]], "relaxed_in": "r²SCAN+rVV10", "starting_structure": "a measured one from the Crystallography Open Database"}, "ground_state": {"method": "r²SCAN+rVV10", "program": "our DFT code", "energy_above_hull_meV_per_atom": 127, "magnetic_order": "none"}, "run_times": {"this_property": ["Our DFT code, r²SCAN+rVV10 single point with Bader charges (64 atoms, 75 k-points): 25 s on 16 vCPUs (Intel Xeon)."]}}